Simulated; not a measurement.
{"formula": "HoCo2Si2", "space_group": "I4/mmm", "property": "surface energy and work function", "of": {"face": "(1 0 1)", "terminations": ["Ho, with Co at 0.89 Å beneath it as cut", "Co, with Si at 0.43 Å beneath it as cut"]}, "method": {"name": "r²SCAN on a slab", "program": "our DFT code", "known_error": "In our r²SCAN tests, work functions were 0.2 eV too low on average and up to 0.7 (37 faces of 16 crystals), and five elements' mean surface energies within 21% of measurement; compounds' are untested."}, "notes": ["The slab has no spin, so any moment that Co would take up at the face is left out.", "The surface stress is rough: in our test on one face of a metal, it went from 0.8 to 1.9 N/m with the mesh and the thickness.", "The cut breaks 20.0 Ho–Co (3.09 Å), 20.0 Ho–Si (2.99 Å), 10.0 Co–Co (2.71 Å) and 10.0 Co–Si (2.25 Å) bonds per nm², for the two new faces together.", "The slab's two sides differ, so its energy and stress are their means, and any pair of numbers is in the order of the terminations.", "The slab is bare and stoichiometric. A learned potential (PET-OMat) chose its cut and starting positions, from which r²SCAN relaxed it, with its middle held. A reconstruction may have been missed, and no other thickness was tried.", "The remaining notes are on the crystal's structure and ground state.", "Ho is calculated as trivalent, with its 4f electrons held in the core, so their moment and levels are left out. Its PAW file is pslibrary's, regenerated with an added f projector that was set by agreement with VASP."], "values": {"mean_surface_energy_J_per_m2": 2.41, "work_function_eV": [2.67, 4.85], "mean_tensile_surface_stress_averaged_over_directions_N_per_m": 0.9, "outer_atoms_move_out_from_slab_middle_A": [{"Ho": -0.15}, {"Co": -0.24}]}, "structure": {"cell": {"a": 3.836, "c": 9.68}, "sites": [["Ho", "2a", 0, 0, 0], ["Co", "4d", 0, 0.5, 0.25], ["Si", "4e", 0, 0, 0.3713]], "relaxed_in": "r²SCAN", "starting_structure": "a calculated one from the Materials Project", "slab": {"atoms": 20, "thickness_A": 14.3, "surface_cell": {"a": 3.84, "b": 5.55, "gamma": 110.2}}}, "ground_state": {"method": "r²SCAN", "program": "our DFT code", "energy_above_hull_meV_per_atom": 0, "magnetic_order_without_4f_moments": "none"}, "notes_on_the_results": {"notes": ["Another cut of this face gives 2.39 J/m²."]}, "run_times": {"this_property": ["The learned potential PET-OMat, first guess at the structure, which DFT may not use (5 atoms): 8 s on 4 vCPUs (AMD EPYC).", "The learned potential PET-OMat, screening and relaxations of candidate slabs, 3 runs (at most 112 atoms): from 41 s (1 face) to 90 s (13 faces) on 16 vCPUs, summing to 3.1 min.", "Our DFT code, r²SCAN relaxation in a fixed cell, 3 runs (cell with vacuum, 5 steps): from 36 s (15 atoms, 100 k-points) to 4.9 min (30 atoms, 50 k-points) on 4 vCPUs, summing to 6.8 min.", "Our DFT code, r²SCAN relaxation in a fixed cell, 2 runs (cell with vacuum, 5 steps): 38 s (20 atoms, 100 k-points) and 67 s (40 atoms, 40 k-points) on 16 vCPUs (AMD EPYC).", "Our DFT code, r²SCAN single point, 4 runs: from 26 s (5 atoms, 3,150 k-points) to 57 s (5 atoms, 4,275 k-points) on 4 vCPUs, summing to 2.6 min.", "Our DFT code, r²SCAN single point, 6 runs: from 23 s (10 atoms, 1,680 k-points) to 99 s (40 atoms, 90 k-points, cell with vacuum) on 16 vCPUs (AMD EPYC), summing to 5.3 min.", "Together these used 3.3 vCPU-hours.", "These runs were for 5 cuts of its faces together."]}}